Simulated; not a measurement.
{"material": "amorphous Si₉₃Mg₇ oxynitride with 82% N", "family": "silicate glasses and oxynitrides", "design": {"base": "Si", "second": "Mg", "second_percent": 7, "third": null, "third_percent": 0, "fourth": null, "fourth_percent": 0, "nitrogen": 82}, "nominal_atomic_percent": {"Mg": 2.96, "N": 47.38, "O": 10.4, "Si": 39.26}, "method": "One cell of this glass, which learned potentials quenched from the melt and DFT then relaxed. One cell's values scatter about the glass's. Springs kept the hot anions from pairing. So fast a quench leaves more disorder than a real glass has, and the composition may really crystallise or unmix. VASP then calculated the cells in r²SCAN+rVV10 at one k-point, without spin. A learned potential proposes how the ions follow a strain or a field, and directions in which it slides are pinned. That can leave one cell's modulus a fifth too high. The moduli are Voigt's averages, an upper bound. Neighbours are counted within 1.32 times the cation's usual distance to its three nearest anions, and their means are over the cations. The mean bond length averages each kind of bond's median. The formation energy is from the elements' crystals and molecules, with no correction. The electrons' responses are plain r²SCAN's. The spectrum is of independent electrons on a finer mesh, with the empty bands raised by HSE06's shift. Tauc's line is fitted where α is 30,000 to 200,000 per cm, and no gap is given where it ends well below the cells' lowest transitions. The index is at 633 nm, from ε∞ in a finite field, with that spectrum's dispersion.", "check_against_measurements": {"summary": "Against measurements on dense films and bulk glasses of oxides and oxynitrides, this method's mean error, and its root-mean-square error in a change, were: density 1% low and 5% (45 cases); Young's modulus 18% low and 21% (29 cases); index 1% high and 3% (34 cases); dielectric constant κ 3% low and 37% (76 cases); Tauc gap 13% low and 23% (31 cases, and 1 with no value). Over amorphous materials of all sorts, they were 1% high and 2% for 50 bond lengths, and 1% high and 13% for 53 coordination numbers. No formation energy or thermal conductivity was compared.", "properties": {"density": {"bar": "met", "least_change_taken_as_resolved": "12%"}, "Young's modulus": {"bar": "missed, with an error in a change of 21% (23% among films), against a bar of 11% and 64% for predicting no change", "least_change_taken_as_resolved": "26%"}, "refractive index": {"bar": "missed, with an error in a change of 4.1% among films, against a bar of 3.5% and 19% for predicting no change", "least_change_taken_as_resolved": "7%"}, "dielectric constant κ": {"bar": "missed, with an error in a change of 37% (45% among films), against a bar of 15% and 90% for predicting no change", "least_change_taken_as_resolved": "45%"}, "Tauc gap": {"bar": "missed, with an error in a change of 23%, against a bar of 9% and 39% for predicting no change", "least_change_taken_as_resolved": "26%"}, "mean bond length": {"bar": "missed, with an error in a change of 2.7% among films, against a bar of 2% and 22% for predicting no change", "least_change_taken_as_resolved": "4%"}, "mean coordination number": {"bar": "missed, with an error in a change of 13% (15% among films), against a bar of 10% and 69% for predicting no change", "least_change_taken_as_resolved": "17%"}}}, "atoms_in_the_cell": {"Mg": 3, "N": 48, "O": 11, "Si": 40}, "density_g_per_cm3": 2.888, "youngs_modulus_gpa": 204.898, "mean_coordination": 4.093, "mean_bond_length_angstrom": 1.764, "formation_energy_ev_per_atom": -1.375, "static_dielectric_constant": 8.06, "refractive_index": 1.927, "tauc_gap_ev": 4.72, "bulk_modulus_gpa": 126.215, "shear_modulus_gpa": 83.33, "electronic_dielectric_constant": 3.619, "hse06_gap_between_levels_at_gamma_ev": 4.06, "failures": [], "structure_from_the_learned_potential": {"cubic_cell_side_angstrom": 10.563, "positions_angstrom": {"Mg": [[5.924, 2.718, 3.797], [8.98, 1.193, 5.536], [4.117, 6.736, 5.956]], "N": [[2.451, 2.786, 0.918], [9.794, 3.022, 1.466], [3.201, 5.791, 2.683], [1.855, 3.343, 8.855], [2.953, 7.752, 4.512], [8.823, 5.291, 6.704], [6.181, 4.087, 5.443], [4.854, 9.673, 0.013], [7.808, 6.324, 8.995], [7.359, 3.158, 10.472], [5.315, 4.39, 8.394], [0.239, 7.431, 5.567], [6.597, 2.48, 7.744], [0.637, 6.772, 2.924], [1.262, 8.608, 7.843], [1.204, 9.483, 3.868], [6.724, 0.441, 9.458], [9.073, 0.111, 3.782], [5.08, 4.028, 1.557], [2.575, 7.981, 9.804], [0.672, 0.867, 1.936], [2.979, 5.981, 7.638], [1.154, 5.061, 0.751], [4.767, 0.42, 7.82], [5.084, 7.019, 9.261], [4.725, 2.171, 10.071], [1.197, 3.784, 3.133], [3.537, 5.124, 10.298], [3.891, 2.821, 6.575], [7.946, 6.445, 4.768], [7.378, 8.383, 0.21], [7.019, 9.089, 4.994], [6.659, 9.997, 2.436], [2.971, 0.062, 5.561], [0.273, 6.27, 8.752], [0.765, 1.501, 4.617], [4.707, 1.403, 2.26], [3.977, 9.315, 2.886], [10.309, 1.6, 9.868], [1.855, 1.56, 7.251], [10.445, 10.416, 6.455], [6.611, 8.736, 8.064], [6.046, 6.493, 6.672], [9.513, 6.712, 0.638], [9.605, 4.361, 9.559], [4.601, 7.213, 1.287], [8.346, 7.945, 2.706], [8.925, 8.149, 6.902]], "O": [[7.424, 3.47, 2.625], [2.156, 0.346, 9.456], [9.162, 5.275, 2.824], [5.544, 7.148, 3.738], [9.487, 3.231, 4.393], [0.346, 9.5, 10.402], [7.064, 5.679, 1.011], [8.904, 10.376, 1.031], [6.872, 1.266, 4.632], [1.259, 3.867, 5.956], [7.713, 0.172, 6.879]], "Si": [[10.514, 5.656, 10.326], [7.126, 5.427, 5.891], [2.924, 9.524, 4.216], [4.18, 5.53, 1.291], [9.174, 2.979, 10.404], [10.352, 0.295, 0.537], [7.106, 7.678, 3.982], [4.205, 5.613, 8.811], [7.918, 9.218, 1.605], [7.541, 9.077, 6.64], [9.043, 3.703, 2.859], [4.918, 0.564, 9.567], [1.6, 9.324, 9.388], [0.958, 2.587, 1.833], [1.27, 1.686, 8.958], [2.236, 4.08, 10.371], [0.138, 0.252, 3.481], [1.287, 0.554, 5.93], [5.488, 3.526, 6.871], [10.519, 8.78, 6.742], [4.196, 7.984, 10.39], [7.405, 10.468, 3.952], [4.071, 7.486, 2.97], [1.574, 5.391, 2.438], [9.555, 6.757, 2.346], [9.231, 6.773, 5.861], [9.206, 5.515, 8.329], [3.597, 1.1, 6.793], [1.188, 7.764, 4.208], [7.893, 6.751, 0.07], [2.289, 3.332, 7.14], [6.425, 7.03, 8.193], [5.028, 10.338, 2.019], [6.065, 3.086, 9.293], [6.757, 4.104, 1.231], [6.535, 0.821, 7.8], [0.619, 3.18, 4.601], [4.19, 2.516, 1.139], [6.63, 9.344, 9.639], [1.792, 7.029, 8.393]]}}, "structure_relaxed_by_dft": {"cubic_cell_side_angstrom": 10.554, "positions_angstrom": {"Mg": [[5.906, 2.718, 3.793], [8.962, 1.202, 5.533], [4.125, 6.714, 5.948]], "N": [[2.446, 2.778, 0.925], [9.782, 3.025, 1.471], [3.203, 5.786, 2.686], [1.851, 3.346, 8.856], [2.954, 7.742, 4.504], [8.818, 5.28, 6.694], [6.177, 4.087, 5.429], [4.85, 9.668, 0.022], [7.802, 6.317, 8.982], [7.346, 3.148, 10.474], [5.306, 4.387, 8.386], [0.246, 7.422, 5.565], [6.594, 2.485, 7.73], [0.64, 6.772, 2.915], [1.259, 8.599, 7.83], [1.201, 9.47, 3.864], [6.711, 0.446, 9.44], [9.058, 0.124, 3.779], [5.073, 4.019, 1.555], [2.584, 7.976, 9.775], [0.66, 0.862, 1.924], [2.964, 5.946, 7.624], [1.154, 5.056, 0.76], [4.768, 0.43, 7.802], [5.068, 7.014, 9.241], [4.716, 2.169, 10.065], [1.191, 3.786, 3.132], [3.53, 5.123, 10.296], [3.888, 2.836, 6.567], [7.948, 6.444, 4.761], [7.36, 8.372, 0.217], [7.006, 9.082, 4.99], [6.651, 9.995, 2.433], [2.97, 0.064, 5.553], [0.274, 6.256, 8.746], [0.786, 1.501, 4.595], [4.698, 1.405, 2.269], [3.973, 9.303, 2.877], [10.305, 1.598, 9.856], [1.857, 1.571, 7.246], [10.437, 10.415, 6.444], [6.608, 8.725, 8.067], [6.051, 6.489, 6.661], [9.5, 6.701, 0.643], [9.595, 4.352, 9.557], [4.592, 7.207, 1.286], [8.341, 7.943, 2.708], [8.913, 8.146, 6.884]], "O": [[7.413, 3.457, 2.631], [2.181, 0.347, 9.441], [9.156, 5.27, 2.838], [5.549, 7.135, 3.731], [9.478, 3.222, 4.398], [0.356, 9.493, 10.38], [7.055, 5.671, 1.017], [8.889, 10.363, 1.011], [6.849, 1.27, 4.64], [1.236, 3.864, 5.963], [7.717, 0.167, 6.873]], "Si": [[10.507, 5.647, 10.324], [7.131, 5.419, 5.876], [2.921, 9.517, 4.209], [4.183, 5.524, 1.292], [9.161, 2.97, 10.403], [10.342, 0.292, 0.526], [7.104, 7.672, 3.98], [4.194, 5.602, 8.808], [7.911, 9.21, 1.606], [7.52, 9.063, 6.64], [9.031, 3.699, 2.864], [4.91, 0.566, 9.553], [1.61, 9.317, 9.366], [0.954, 2.581, 1.833], [1.28, 1.689, 8.952], [2.233, 4.076, 10.371], [0.134, 0.25, 3.476], [1.287, 0.564, 5.923], [5.485, 3.529, 6.859], [10.503, 8.78, 6.732], [4.195, 7.976, 10.383], [7.393, 10.467, 3.951], [4.07, 7.478, 2.97], [1.575, 5.384, 2.442], [9.546, 6.75, 2.346], [9.228, 6.765, 5.857], [9.199, 5.503, 8.323], [3.594, 1.111, 6.778], [1.189, 7.754, 4.204], [7.882, 6.741, 0.067], [2.296, 3.365, 7.146], [6.419, 7.02, 8.187], [5.021, 10.332, 2.017], [6.056, 3.085, 9.287], [6.747, 4.092, 1.238], [6.538, 0.827, 7.782], [0.621, 3.177, 4.6], [4.182, 2.509, 1.138], [6.622, 9.343, 9.637], [1.785, 7.018, 8.377]]}}, "run_times": ["melt and quench on the learned potential PET-MAD-S 1.6, 6 runs (97 to 102 atoms): 2,793 to 3,723 s each on 4 vCPUs (AMD EPYC, Intel Xeon).", "r²SCAN+rVV10 relaxation in VASP, 6 runs (97 to 102 atoms): 196 to 398 s each on 16 vCPUs (AMD EPYC, Intel Xeon).", "r²SCAN response to a field in VASP, 4 runs (97 to 102 atoms): 369 to 838 s each on 16 vCPUs (AMD EPYC, Intel Xeon).", "r²SCAN+rVV10 force constants in VASP, 4 runs (97 to 102 atoms): 339 to 424 s each on 16 vCPUs (AMD EPYC, Intel Xeon).", "r²SCAN+rVV10 elastic constants in VASP, 6 runs (97 to 102 atoms): 432 to 867 s each on 16 vCPUs (AMD EPYC, Intel Xeon).", "HSE06 levels in VASP, 4 runs (97 to 102 atoms): 117 to 142 s each on 16 vCPUs (AMD EPYC).", "r²SCAN optical spectrum in VASP, 4 runs (97 to 102 atoms): 222 to 497 s each on 16 vCPUs (AMD EPYC, Intel Xeon)."]}